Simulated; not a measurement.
{"formula": "Ba2B6O9(OH)4", "space_group": "P2_1", "property": "the gap in a hybrid made for molecules, with unscreened exchange at long range", "method": {"name": "a long-range corrected hybrid, starting from the crystal as relaxed in r²SCAN", "program": "dft", "settings": {"hybrid": "LC-wPBE"}, "run_in": "LC-ωPBE", "as_run": ["The DFT code calculated the crystal as relaxed in r²SCAN, with no atom moved, in LC-ωPBE, which has no exact exchange at short range and 100% at long range, on PBE."], "in_general": "CAM-B3LYP (Yanai et al., 2004) and LC-ωPBE (Vydrov and Scuseria, 2006) lack a crystal's screening. Spin–orbit coupling and zero-point motion are left out. Allowing for those, in our tests CAM-B3LYP's gaps were 1 to 3 eV too wide in semiconductors and main-group oxides, and LC-ωPBE's 4 to 5, reaching 5 and 7 with partly filled d shells. CAM-B3LYP was within about 1 eV in alkali halides and alkaline-earth fluorides. The DFT code gives the levels and the moments. Our own scripts find the band edges, taking levels between the k-mesh's points from a like hybrid of shorter range."}, "notes": ["The DFT code calculated the crystal as relaxed in r²SCAN, with no atom moved, in LC-ωPBE, which has no exact exchange at short range and 100% at long range, on PBE."], "structure": {"cell": {"a": 6.837, "b": 8.721, "c": 8.474, "beta": 100.68}, "sites": [["Ba", "2a", 0.1952, 0, 0.2822], ["Ba", "2a", 0.2458, 0.1397, 0.7638], ["H", "2a", 0.184, 0.8017, 0.6051], ["H", "2a", 0.3228, 0.5477, 0.7381], ["H", "2a", 0.3789, 0.8387, 0.0062], ["H", "2a", 0.4416, 0.2692, 0.2095], ["B", "2a", 0.0721, 0.3544, 0.0574], ["B", "2a", 0.0955, 0.3638, 0.3667], ["B", "2a", 0.1403, 0.6344, 0.0527], ["B", "2a", 0.355, 0.5699, 0.4089], ["B", "2a", 0.367, 0.463, 0.9636], ["B", "2a", 0.4577, 0.2935, 0.4526], ["O", "2a", 0.0083, 0.5158, 0.0344], ["O", "2a", 0.0375, 0.2944, 0.2075], ["O", "2a", 0.063, 0.7747, 0.0794], ["O", "2a", 0.0823, 0.8736, 0.5573], ["O", "2a", 0.162, 0.5273, 0.3614], ["O", "2a", 0.2507, 0.2705, 0.4657], ["O", "2a", 0.2669, 0.465, 0.7924], ["O", "2a", 0.2802, 0.337, 0.039], ["O", "2a", 0.3351, 0.6137, 0.0411], ["O", "2a", 0.4087, 0.7232, 0.4078], ["O", "2a", 0.4171, 0.9459, 0.0173], ["O", "2a", 0.4879, 0.721, 0.6908], ["O", "2a", 0.4973, 0.962, 0.5481]], "relaxed_in": "r²SCAN", "starting_structure": "a measured one from the Crystallography Open Database"}, "values": {"band_gap_by_LC-ωPBE_in_eV": 12.92}, "notes_on_the_results": {"notes": ["Band gap (LC-ωPBE): 12.92 eV, direct, at Γ. r²SCAN's own gap is 6.06 eV, and direct."]}, "run_times": {"this_calculation": ["LC-ωPBE single point (50 atoms, 12 k-points): 3.7 min on 16 vCPUs (AMD EPYC).", "The DFT code, double-range-separated hybrid single point with band energies (50 atoms, 12 k-points, bands at 7 k-points): 4.1 min on 16 vCPUs (Intel Xeon).", "Together these used 2.1 vCPU-hours."]}}